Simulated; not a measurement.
{"formula": "PmSmO2Cl2", "space_group": "P4mm", "property": "electric field gradients and quadrupole couplings", "method": {"name": "r²SCAN", "program": "our DFT code", "known_error": "In our tests on 74 crystals, 83 quadrupole couplings of various elements lay typically 10% from the measured ones, and within 25% four times in five, though small ones can be far off."}, "notes": ["The gradients are for atoms at rest. Vzz is the tensor's principal value of largest size. A coupling is the size of eQVzz/h, for the isotope's tabulated quadrupole moment Q (Stone, IAEA, INDC(NDS)-0833, 2021). A site's number counts its element's sites in the structure's order.", "Any hyperfine field from the 4f moments of Pm and Sm is left out.", "The remaining notes are on the crystal's structure and ground state.", "Pm and Sm are calculated as trivalent, with their 4f electrons held in the core, so those moments and levels are left out. Their PAW files are pslibrary's, regenerated with an added f projector that was set by agreement with VASP.", "Sm's empty 4f level may really lie below the conduction band, and narrow the gap.", "The gap in r²SCAN is usually too narrow, unless a real 4f level lies inside it."], "structure": {"cell": {"a": 4, "c": 6.759}, "sites": [["Pm", "1a", 0, 0, 0], ["Sm", "1b", 0.5, 0.5, 0.3448], ["O", "2c", 0.5, 0, 0.1745], ["Cl", "1a", 0, 0, 0.5442], ["Cl", "1b", 0.5, 0.5, 0.8011]], "relaxed_in": "r²SCAN", "starting_structure": "a calculated one from the Open Quantum Materials Database"}, "values": {"sites": {"Pm": {"Vzz_1e21_V_per_m2": null}, "Sm": {"Vzz_1e21_V_per_m2": null}, "O": {"Vzz_1e21_V_per_m2": -0.191, "asymmetry": 0.7, "isotope": "17O", "quadrupole_coupling_size_MHz": 0.118, "highest_NQR_line_MHz": 0.033}, "Cl1": {"Vzz_1e21_V_per_m2": -0.49, "asymmetry": 0.0, "Vzz_axis": "along c (towards a neighbouring Pm)", "isotope": "35Cl", "quadrupole_coupling_size_MHz": 0.971, "highest_NQR_line_MHz": 0.486}, "Cl2": {"Vzz_1e21_V_per_m2": -0.27, "asymmetry": 0.0, "Vzz_axis": "along c (towards a neighbouring Sm)", "isotope": "35Cl", "quadrupole_coupling_size_MHz": 0.527, "highest_NQR_line_MHz": 0.264}}}, "ground_state": {"method": "r²SCAN", "program": "our DFT code", "energy_above_hull_meV_per_atom": 0, "magnetic_order_without_4f_moments": "none"}, "notes_on_the_results": {"notes": ["In 10²¹ V/m², Vzz comes out as +7.02 (asymmetry 0.00) at Pm and +9.15 (asymmetry 0.00) at Sm. That isn't given as a value, since the 4f electrons are frozen as a round shell, which leaves out their own gradient.", "By Löwdin's projections, Cl1's p orbital along the axis of Vzz holds 1.83 electrons, and the two across it 1.84 each on average; Cl2's p orbital along the axis of Vzz holds 1.83 electrons, and the two across it 1.84 each on average. These counts move charge from anions to cations, so they compare only between sites with like neighbours, and to about 0.03 electron. In our tests an imbalance of under 0.2 electron followed the gradient poorly."]}, "run_times": {"this_property": ["Our DFT code, r²SCAN single point with electric field gradients (6 atoms, 384 k-points): 9 s on 4 vCPUs (Intel Xeon).", "Our DFT code, r²SCAN single point (6 atoms, 384 k-points): 13 s on 4 vCPUs (Intel Xeon).", "Together these used 88 vCPU-seconds."]}}